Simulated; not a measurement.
{"formula": "CaAsP", "space_group": "Pm", "property": "phonon spectrum", "method": {"name": "harmonic phonons by finite displacements in r²SCAN", "program": "The DFT code for the forces and phonopy 4.13 for the interpolation, with our own scripts for the force constants and sums", "known_error": "In our tests on crystals that r²SCAN makes metals without moments, the entropy at 298 K was typically 2% from the measured one and at worst 13% too low (13 crystals), the highest optical frequency at Γ, without any longitudinal shift, typically 4% and at worst 14% (14), and the zone's boundary wasn't tested."}, "notes": ["The force constants are from frozen waves at 8 distinct wavevectors, on a superlattice that is at least 7 Å across.", "The electrons are smeared by 0.15 eV, which weakens any anomaly that comes from the Fermi surface.", "On a superlattice under 10 Å across the displacements may be off by 5% or more, since it has few of the long waves on which they rest.", "The sums over the modes are given whether or not the crystal survives to each temperature, and leave out anharmonicity, thermal expansion and the electrons' part.", "The k-points can move a metal's low modes far: in our tests a denser mesh raised one by half in one metal, and made a large imaginary one real in another.", "An instability that the Fermi surface causes between the calculated wavevectors could be missed, as could a weak one to a uniform strain.", "The Debye temperature is that of a Debye spectrum with the same mean frequency, and can lie far from the usual one, which rests on the sound waves.", "The dispersion's lines are in the reciprocal axes of the conventional cell, and run from Γ up to the wave that doubles the primitive cell. A point with * is interpolated, which is least sure for the lowest branches, and can make a real mode imaginary. On a superlattice under 10 Å across, a low mode with * can be off by half or more, as one was in our test of HfVGe.", "Wavevectors q are in the reciprocal axes of the conventional cell."], "caution": "Some of these results are doubtful; see the notes after them.", "structure": {"cell": {"a": 4.366, "b": 3.615, "c": 8.352, "beta": 97.71}, "sites": [["Ca", "1a", 0, 0, 0], ["Ca", "1b", 0.2313, 0.5, 0.4538], ["As", "1a", 0.4496, 0, 0.7461], ["As", "1b", 0.5493, 0.5, 0.137], ["P", "1a", 0.6885, 0, 0.3229], ["P", "1b", 0.7885, 0.5, 0.7093]], "relaxed_in": "r²SCAN", "starting_structure": "a calculated one from the Alexandria database"}, "values": {"has_imaginary_modes": false, "highest_frequency_cm-1": 366, "optical_frequencies_at_gamma_cm-1": [93, 97, 107, 111, 135, 161, 182, 205, 220, 223, 250, 290, 299, 335, 357], "frequencies_at_zone_boundary_cm-1": {"q = (0, 0, 1/2)": [46, 59, 63, 66, 79, 85, 126, 141, 160, 184, 194, 222, 245, 253, 290, 299, 336, 357], "q = (1/2, 0, 1/2)": [59, 74, 96, 101, 107, 121, 144, 146, 173, 180, 187, 217, 224, 236, 288, 310, 333, 366], "q = (1/2, 0, 0)": [61, 73, 86, 101, 110, 132, 139, 149, 149, 182, 198, 217, 229, 240, 288, 309, 334, 366], "q = (0, 1/2, 1/2)": [93, 108, 126, 130, 140, 141, 154, 172, 177, 189, 202, 213, 224, 226, 282, 305, 314, 327], "q = (0, 1/2, 0)": [100, 113, 120, 130, 137, 143, 156, 176, 183, 183, 200, 207, 224, 226, 282, 302, 318, 327], "q = (1/2, 1/2, 0)": [104, 110, 113, 124, 131, 131, 150, 167, 167, 184, 204, 205, 226, 237, 285, 286, 315, 316], "q = (1/2, 1/2, 1/2)": [107, 111, 111, 120, 126, 137, 148, 167, 167, 184, 207, 210, 225, 237, 284, 286, 313, 315]}, "dispersion_cm-1": {"(ζ, 0, 0)": {"ζ = 0": [0, 0, 0, 93, 97, 107, 111, 135, 161, 182, 205, 220, 223, 250, 290, 299, 335, 357], "ζ = 1/8*": [22, 30, 45, 91, 95, 101, 130, 137, 159, 179, 202, 218, 225, 251, 290, 300, 335, 358], "ζ = 1/4*": [46, 58, 72, 88, 101, 106, 140, 154, 154, 172, 197, 216, 228, 249, 289, 304, 334, 362], "ζ = 3/8*": [63, 70, 78, 94, 107, 127, 141, 149, 153, 178, 196, 215, 228, 244, 288, 308, 334, 365], "ζ = 1/2": [61, 73, 86, 101, 110, 132, 139, 149, 149, 182, 198, 217, 229, 240, 288, 309, 334, 366]}, "(0, ζ, 0)": {"ζ = 0": [0, 0, 0, 93, 97, 107, 111, 135, 161, 182, 205, 220, 223, 250, 290, 299, 335, 357], "ζ = 1/8*": [28, 33, 67, 94, 105, 110, 114, 152, 168, 182, 202, 218, 221, 244, 294, 303, 328, 351], "ζ = 1/4*": [60, 68, 88, 117, 121, 126, 132, 173, 186, 186, 199, 213, 215, 227, 300, 311, 313, 335], "ζ = 3/8*": [89, 94, 106, 128, 133, 145, 151, 172, 186, 196, 204, 207, 216, 220, 289, 306, 318, 325], "ζ = 1/2": [100, 113, 120, 130, 137, 143, 156, 176, 183, 183, 200, 207, 224, 226, 282, 302, 318, 327]}, "(0, 0, ζ)": {"ζ = 0": [0, 0, 0, 93, 97, 107, 111, 135, 161, 182, 205, 220, 223, 250, 290, 299, 335, 357], "ζ = 1/8*": [13, 17, 25, 90, 91, 107, 114, 136, 161, 182, 202, 223, 227, 250, 290, 299, 335, 357], "ζ = 1/4*": [26, 33, 47, 81, 84, 102, 120, 138, 160, 183, 197, 223, 236, 251, 290, 299, 335, 357], "ζ = 3/8*": [39, 48, 65, 72, 75, 94, 125, 140, 160, 184, 195, 222, 243, 252, 290, 299, 336, 357], "ζ = 1/2": [46, 59, 63, 66, 79, 85, 126, 141, 160, 184, 194, 222, 245, 253, 290, 299, 336, 357]}}, "density_of_states": {"bin_width_cm-1": 20, "percent_of_modes": [0, 0, 2, 5, 8, 8, 9, 8, 9, 8, 9, 9, 1, 0, 6, 9, 4, 2, 1]}, "mean_frequency_cm-1": 188, "mean_frequency_by_element_cm-1": {"Ca": 174, "As": 150, "P": 241}, "debye_temperature_of_the_mean_frequency_K": 361, "widest_gap_cm-1": 29, "branch_groups": [{"branches": 14, "range_cm-1": [0, 253], "kinetic_energy_percent": {"Ca": 42, "As": 36, "P": 21}}, {"branches": 4, "range_cm-1": [282, 366], "kinetic_energy_percent": {"P": 76, "As": 23}}], "zero_point_energy_meV_per_atom": 35.0, "vibrational_free_energy_meV_per_atom": {"50 K": 35, "100 K": 31, "200 K": 15, "298 K": -13, "600 K": -139, "1000 K": -365}, "vibrational_entropy_J_per_K_mol_atoms": {"50 K": 2.7, "100 K": 9.6, "200 K": 22.2, "298 K": 31.0, "600 K": 47.7, "1000 K": 60.3}, "isochoric_heat_capacity_J_per_K_mol_atoms": {"50 K": 6.0, "100 K": 14.4, "200 K": 21.1, "298 K": 23.1, "600 K": 24.4, "1000 K": 24.8}, "isochoric_specific_heat_at_298_K_J_per_g_K": 0.474, "mean_on_site_force_constant_N_per_m": {"Ca": 77, "As": 128, "P": 119}, "rms_displacement_along_one_axis_at_298_K_Å": {"Ca": 0.099, "As": 0.096, "P": 0.099}, "rms_displacement_along_one_axis_at_0_K_Å": {"Ca": 0.052, "As": 0.044, "P": 0.053}, "rms_displacement_by_axis_at_298_K_Å": {"Ca": {"a": 0.101, "b": 0.091, "c": 0.105}, "As": {"a": 0.097, "b": 0.085, "c": 0.104}, "P": {"a": 0.1, "b": 0.086, "c": 0.109}}}, "ground_state": {"method": "r²SCAN", "program": "dft", "energy_above_hull_meV_per_atom": 84, "magnetic_order": "none"}, "notes_on_the_results": {"notes": ["The zone's boundary is listed only where a wave doubles the cell. The softest mode there has 61% of its kinetic energy on As, 24% on Ca and 15% on P, and moves the atoms mostly along a.", "It's calculated as a metal, without LO–TO splitting, so if the real crystal has a gap, the top of each band of modes may be too low.", "The remaining notes are on the crystal's structure and ground state.", "The ground state's bands, in r²SCAN, touch or overlap only slightly, and that functional can close a real gap."]}, "run_times": {"this_property": ["r²SCAN single point (6 atoms, 768 k-points): 28 s on 4 vCPUs (AMD EPYC).", "r²SCAN single point, 96 runs: from 9 s (6 atoms, 768 k-points) to 1.7 min (12 atoms, 384 k-points) on 16 vCPUs, summing to 31 min.", "phonopy, phonon spectrum and thermal properties from given force constants (6 atoms): 2 s on 4 vCPUs (Intel Xeon).", "phonopy, phonon density of states from given force constants (6 atoms): 2 s on 4 vCPUs (Intel Xeon).", "phonopy, phonon dispersion from given force constants (6 atoms): 2 s on 4 vCPUs (Intel Xeon).", "Together these used 8.2 vCPU-hours."]}}